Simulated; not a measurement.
{"formula": "NbFeB4", "space_group": "Pbam", "property": "orbital make-up of the electronic states", "method": {"name": "r²SCAN, with Löwdin's projections of the states", "program": "our DFT code", "known_error": "In our tests on 61 crystals, our DFT code and VASP agreed within 0.05 eV on a centre and 1 point on a share nine times in ten, but another choice of orbitals often changes a share by 10 to 60% of itself, and typically moves a centre by 0.1 eV, or by 0.3 for an early metal's d and 0.7 for a metal's p."}, "notes": ["Our DFT code projects the states on free atoms' orbitals, made orthogonal by Löwdin's method, and our own script averages over energy, so counts and shares are approximate.", "A shell's centre is the mean energy of the middle 80% of its filled states, over all its element's atoms, and its marks are the means around their 10% and 90% points. Its count includes its share of the bonds, so a formally empty shell has one too.", "Energies are from the Fermi level, and states are counted down to −12 eV, or −17 for Nb 4d and B 2p. A shell may have gaps between its marks, so its centre is a mean and needn't be a level. Weight in a distant band can pull a mark far out, and the centre too.", "Densities of states are of both spins, and are converged to about 5%, except beside narrow peaks and in dips. Those at the Fermi level are averaged over about 0.1 eV, so beside a steep edge they take in its tail.", "The rest of the states lies in shells that aren't named, such as most elements' outer s, or in no orbital, as between the atoms. Most metals' empty p shells aren't projected on, so their neighbours' counts and shares take in part of that weight.", "The remaining notes are on the crystal's structure and ground state.", "r²SCAN puts the magnetic metals Cr, Fe and Co too low in energy beside many of their compounds, so one that has been made can seem unstable, most of all where that element is among its competing phases.", "r²SCAN can give a metal moments that are too large, or that the real one lacks, and can choose the wrong order."], "structure": {"cell": {"a": 5.714, "b": 11.083, "c": 3.148}, "sites": [["Nb", "4g", 0.1276, 0.1524, 0], ["Fe", "4g", 0.1353, 0.4093, 0], ["B", "4h", 0.0244, 0.6944, 0.5], ["B", "4h", 0.1164, 0.5479, 0.5], ["B", "4h", 0.1311, 0.9678, 0.5], ["B", "4h", 0.2096, 0.8124, 0.5]], "relaxed_in": "r²SCAN", "starting_structure": "a calculated one from the Alexandria database"}, "values": {"filled_shells": {"Nb 4d": {"electrons_per_atom": 4.0, "centre_eV": -4.39, "lower_mark_eV": -9.7, "upper_mark_eV": -0.8}, "Fe 3d": {"electrons_per_atom": 6.8, "centre_eV": -2.64, "lower_mark_eV": -6.0, "upper_mark_eV": -0.5}, "B 2p": {"electrons_per_atom": 2.6, "centre_eV": -6.09, "lower_mark_eV": -11.0, "upper_mark_eV": -2.5}}, "states_at_the_fermi_level_per_eV_per_atom": 0.36, "mean_states_per_eV_per_atom_in_ranges_from_the_fermi_level": {"−1.5 to 0 eV": 0.42, "−0.3 to 0 eV": 0.38, "0 to 0.3 eV": 0.33, "0 to 1.5 eV": 0.45}, "shares_at_the_fermi_level_percent": {"Fe 3d": 48, "Nb 4d": 29, "B 2p": 20, "the rest": 3}, "states_at_the_fermi_level_per_eV_per_atom_of_its_element": {"Nb 4d": 0.63, "Fe 3d": 1.05, "B 2p": 0.11}}, "ground_state": {"method": "r²SCAN", "program": "our DFT code", "energy_above_hull_meV_per_atom": 118, "magnetic_order": "antiferromagnetic"}, "notes_on_the_results": {"notes": ["Within 1.5 eV of the Fermi level the density of states, per eV and atom and averaged over about 0.1 eV, is highest (0.58) at −1.35 eV. Within 1.5 eV of the Fermi level it is lowest (0.31) at −1.10 eV."]}, "run_times": {"this_property": ["Our DFT code, r²SCAN single point with density of states (48 atoms, 144 k-points, 792-point k-mesh for the density of states, spin-polarised): 5.8 min on 16 vCPUs (Intel Xeon)."]}}